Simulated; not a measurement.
{"material": "amorphous SiO₂/largely crystalline HfO₂ with an oxide layer of 75% B and 25% Ga", "family": "dipole layers between amorphous silica and largely crystalline hafnia", "design": {"dopant": "B", "codopant": "Ga", "share": 25}, "added_cations_1e14_per_cm2": {"B": 5.44, "Ga": 1.81}, "method": "Learned potentials made this structure. NEP89 quenched the two films, and PET-MAD relaxed them, and then, with every mass set to 25 u, melted the middle of the stack at 5000 K, held it at 3200 K for 4.5 ps, cooled it to 1400 K in 9 ps and then to 100 K, and relaxed it. r²SCAN at 500 eV (PAW, Γ point, dipole correction) then relaxed it for up to 12 steps, towards 0.12 eV/Å. Atoms tagged 0 stayed where the potentials put them, and those tagged 2 moved as one body. The undoped stacks' and crystalline oxides' values were calculated beforehand in the DFT code, with the same PAW files. A threshold shift is the vacuum step of a blank, which is the same stack with a layer of HfO₂, less this stack's.", "check_against_measurements": "This method missed its check: for six elements, differences between mean shifts were 0.32 V off, where 0.25 was allowed and predicting no change gives 0.44. That supports a large change's direction, and not its size. The other quantities are unchecked. No measured shift was compared for B. No measured shift was compared for Ga.", "limits": "There is no silicon channel, gate metal or fixed charge, and the layer was put at the interface by hand. The potentials have no explicit long-range electrostatics. PET-MAD's energies favour large dipoles more than r²SCAN's do, so it probably exaggerates differences between layers. The slab's free faces can set its gap. The melt's height is fixed by an assumed volume for each oxide, which the added thickness mostly repeats.", "note": "This is one small glass. Its step scatters from glass to glass by 0.6 to 1.2 V, depending on the layer, so only the mean of many is a prediction. A state's shares are as the DFT code divides it among the atoms, and another division would give other shares.", "zero_of_the_shifts": "The blank only adds HfO₂ to HfO₂, which should shift nothing, yet its vacuum step lies 0.26 ± 0.05 V from that of the stack with no layer, for an unknown cause. So the zero of these shifts is unsure by about that much, and those from the blank were mostly more negative than the measured ones.", "threshold_shift_of_all_cells_V": {"mean": 0.026, "standard_error": 0.08, "cells": 128, "mean_from_the_stack_with_no_layer": 0.29}, "r2SCAN": {"vacuum_step_hafnia_less_silica_eV": -0.939, "slab_gap_eV": 4.363, "highest_filled_state_shares": {"O": 0.96, "Si": 0.0, "Hf": 0.04, "B": 0.0, "Ga": 0.0}, "lowest_empty_state_shares": {"O": 0.5, "Si": 0.01, "Hf": 0.44, "B": 0.01, "Ga": 0.03}, "threshold_shift_V": -0.902, "largest_force_left_eV_per_angstrom": 0.053, "dopants": {"B": {"effective_coordination_number": 2.95, "oxygen_bond_angstrom": 1.373, "share_of_its_oxygens_on_Si": 0.38, "share_of_its_oxygens_on_Hf": 0.38}, "Ga": {"effective_coordination_number": 3.81, "oxygen_bond_angstrom": 1.845, "share_of_its_oxygens_on_Si": 0.25, "share_of_its_oxygens_on_Hf": 0.62}}, "Si_O_Si_bridges": 43, "oxygens_on_one_Si": 10, "O_O_bonds": 0}, "structure_from_the_learned_potentials": {"cell_angstrom": [10.5, 10.5, 29.0], "elements": "O Si O Si O O Si Si O Si O Si O O O O Si O O O O Si Si O O O Si O O O O O Si O O O O Si O O O O Si O O Si Si Si O O O Si O O Si O O O O O O Si Si O O O O O Si Si Si Si O Hf O O Hf O O O Hf Hf O O O Hf O Hf O Hf O O Hf O O O O Hf O O O O O Hf Hf O O Hf Hf O O Hf Hf O Hf O O Hf O O O O O O O O Hf O Hf O Hf O O O O O O Hf O O O Hf Hf Hf B O Ga O O O O O B B O O O B O O B Ga B O", "tags": "00111000011111000101011110011001010101110110101111110011011000000000001111222222211212111121222212111111212122222222212111122221112212121111211111111111111111111111", "positions_angstrom": [[10.264, 2.8, 5.569], [2.263, 7.018, 7.113], [4.032, 7.429, 11.074], [6.847, 0.458, 12.428], [6.368, 6.584, 12.287], [3.798, 2.827, 8.358], [10.419, 5.594, 7.608], [8.931, 3.667, 6.077], [3.517, 6.931, 6.11], [4.82, 7.096, 12.481], [5.962, 2.146, 9.703], [4.346, 2.514, 9.837], [8.015, 4.398, 11.805], [4.01, 0.911, 10.168], [2.628, 7.058, 8.693], [5.298, 7.05, 7.934], [6.586, 6.3, 8.526], [7.938, 10.028, 13.187], [7.691, 7.498, 8.591], [8.698, 6.663, 10.813], [1.378, 5.684, 6.93], [1.119, 0.214, 14.452], [5.897, 1.502, 14.98], [9.015, 2.573, 10.034], [10.455, 1.046, 15.346], [4.754, 1.205, 6.416], [3.985, 2.627, 6.754], [6.315, 10.268, 11.049], [1.504, 1.138, 13.198], [5.816, 10.239, 8.387], [1.142, 0.468, 6.199], [0.586, 10.337, 20.066], [9.658, 3.0, 8.639], [4.496, 1.023, 15.71], [2.437, 2.69, 6.205], [2.157, 4.538, 13.035], [10.167, 6.987, 8.385], [7.387, 5.802, 11.274], [3.905, 3.637, 10.921], [5.681, 0.852, 13.499], [7.506, 3.908, 5.291], [1.568, 8.345, 10.696], [5.593, 0.522, 9.807], [3.308, 9.922, 7.509], [9.873, 2.415, 12.43], [5.055, 7.336, 6.346], [0.6, 9.531, 10.088], [9.054, 7.523, 9.468], [6.45, 5.588, 9.964], [7.431, 1.898, 12.044], [9.578, 8.952, 9.99], [2.442, 4.19, 11.46], [1.452, 8.335, 6.605], [1.031, 9.946, 8.605], [2.602, 7.127, 10.305], [0.524, 0.388, 10.966], [5.306, 8.948, 6.123], [2.126, 5.616, 10.73], [3.971, 5.944, 13.232], [5.923, 6.235, 5.481], [10.247, 4.506, 8.791], [1.723, 9.815, 7.184], [6.281, 4.722, 6.052], [6.855, 5.044, 7.542], [4.933, 3.802, 6.124], [8.547, 2.899, 7.46], [9.44, 5.187, 6.387], [0.447, 2.175, 8.054], [0.943, 2.064, 6.484], [4.836, 10.209, 7.081], [0.734, 1.704, 11.88], [8.573, 2.893, 11.567], [3.991, 4.927, 19.936], [4.364, 9.223, 18.274], [0.683, 6.274, 23.646], [0.678, 8.716, 23.707], [9.432, 2.328, 23.284], [2.428, 6.323, 21.687], [4.178, 6.273, 23.644], [2.43, 1.076, 21.703], [2.429, 7.569, 23.276], [7.795, 4.037, 18.33], [9.541, 4.037, 15.24], [9.429, 9.048, 21.894], [7.301, 0.909, 15.57], [5.932, 2.328, 23.285], [2.499, 10.328, 15.17], [6.006, 1.431, 19.608], [9.268, 2.776, 17.757], [0.478, 9.124, 18.286], [5.926, 6.327, 21.686], [9.434, 6.471, 15.091], [0.682, 4.911, 22.169], [2.43, 3.794, 21.887], [7.68, 8.716, 23.709], [0.68, 3.473, 23.703], [9.496, 0.122, 17.932], [9.429, 7.572, 23.277], [1.515, 3.266, 16.686], [5.96, 0.134, 18.057], [9.085, 8.25, 18.932], [8.784, 5.821, 17.763], [3.91, 2.099, 19.146], [7.716, 9.518, 18.197], [4.18, 10.163, 22.185], [0.896, 2.273, 19.379], [9.432, 6.324, 21.69], [2.402, 6.251, 19.604], [7.681, 10.164, 22.187], [5.931, 3.799, 21.89], [7.681, 1.031, 23.662], [2.43, 2.326, 23.285], [0.68, 10.163, 22.186], [9.434, 3.794, 21.885], [7.683, 4.91, 22.166], [0.683, 1.029, 23.662], [4.178, 8.714, 23.705], [9.591, 1.455, 19.518], [4.181, 1.028, 23.66], [0.685, 5.482, 16.244], [7.957, 5.112, 20.016], [1.858, 6.757, 14.021], [7.813, 2.437, 19.763], [5.931, 9.052, 21.897], [7.683, 3.473, 23.7], [5.93, 1.08, 21.703], [5.929, 7.57, 23.276], [0.897, 7.572, 19.433], [8.77, 10.235, 14.944], [4.285, 10.258, 20.035], [4.18, 4.91, 22.168], [2.429, 9.049, 21.894], [3.71, 7.567, 18.9], [9.431, 1.075, 21.704], [5.96, 7.328, 15.248], [7.678, 6.276, 23.64], [6.034, 3.104, 15.056], [2.328, 0.977, 19.638], [0.618, 5.157, 20.043], [7.624, 10.436, 20.013], [4.179, 3.471, 23.701], [9.556, 6.387, 19.602], [7.498, 6.88, 16.448], [4.03, 3.864, 18.268], [10.007, 5.259, 15.506], [0.777, 8.344, 16.575], [0.556, 7.556, 14.992], [4.468, 9.144, 15.8], [0.183, 9.38, 14.181], [6.468, 7.95, 17.862], [4.527, 4.359, 16.394], [4.769, 8.394, 13.508], [2.618, 5.78, 13.488], [3.808, 10.371, 15.488], [2.468, 10.071, 18.12], [6.841, 4.866, 16.473], [5.953, 3.211, 18.39], [5.082, 8.245, 14.839], [1.52, 2.891, 11.102], [8.314, 8.796, 16.175], [1.513, 4.602, 16.897], [10.315, 2.711, 16.24], [5.768, 4.126, 15.944], [2.369, 5.121, 17.846]]}, "structure_after_r2SCAN": {"cell_angstrom": [10.5, 10.5, 29.0], "elements": "O Si O Si O O Si Si O Si O Si O O O O Si O O O O Si Si O O O Si O O O O O Si O O O O Si O O O O Si O O Si Si Si O O O Si O O Si O O O O O O Si Si O O O O O Si Si Si Si O Hf O O Hf O O O Hf Hf O O O Hf O Hf O Hf O O Hf O O O O Hf O O O O O Hf Hf O O Hf Hf O O Hf Hf O Hf O O Hf O O O O O O O O Hf O Hf O Hf O O O O O O Hf O O O Hf Hf Hf B O Ga O O O O O B B O O O B O O B Ga B O", "tags": "00111000011111000101011110011001010101110110101111110011011000000000001111222222211212111121222212111111212122222222212111122221112212121111211111111111111111111111", "positions_angstrom": [[10.264, 2.8, 5.569], [2.263, 7.018, 7.113], [4.05, 7.354, 11.057], [6.976, 0.316, 12.369], [6.444, 6.529, 12.248], [3.798, 2.827, 8.358], [10.419, 5.594, 7.608], [8.931, 3.667, 6.077], [3.517, 6.931, 6.11], [4.881, 6.975, 12.428], [5.992, 2.123, 9.692], [4.378, 2.484, 9.818], [8.035, 4.32, 11.791], [4.051, 0.885, 10.175], [2.628, 7.058, 8.693], [5.298, 7.05, 7.934], [6.586, 6.3, 8.526], [8.108, 9.896, 13.074], [7.691, 7.498, 8.591], [8.744, 6.587, 10.777], [1.378, 5.684, 6.93], [1.264, 0.026, 14.33], [6.035, 1.251, 14.91], [9.036, 2.533, 10.025], [10.608, 0.801, 15.267], [4.754, 1.205, 6.416], [3.985, 2.627, 6.754], [6.399, 10.192, 10.98], [1.6, 1.057, 13.138], [5.816, 10.239, 8.387], [1.142, 0.468, 6.199], [0.822, 9.952, 19.927], [9.658, 3.0, 8.639], [4.648, 0.783, 15.674], [2.437, 2.69, 6.205], [2.218, 4.412, 12.991], [10.167, 6.987, 8.385], [7.439, 5.726, 11.241], [3.94, 3.614, 10.887], [5.788, 0.593, 13.442], [7.506, 3.908, 5.291], [1.579, 8.311, 10.687], [5.63, 0.5, 9.809], [3.308, 9.922, 7.509], [9.937, 2.377, 12.415], [5.055, 7.336, 6.346], [0.606, 9.493, 10.08], [9.057, 7.504, 9.465], [6.475, 5.552, 9.946], [7.496, 1.797, 12.04], [9.582, 8.924, 9.998], [2.464, 4.123, 11.405], [1.452, 8.335, 6.605], [1.031, 9.946, 8.605], [2.606, 7.086, 10.304], [0.519, 0.34, 10.964], [5.306, 8.948, 6.123], [2.127, 5.57, 10.716], [4.094, 5.751, 13.13], [5.923, 6.235, 5.481], [10.247, 4.506, 8.791], [1.723, 9.815, 7.184], [6.281, 4.722, 6.052], [6.855, 5.044, 7.542], [4.933, 3.802, 6.124], [8.547, 2.899, 7.46], [9.44, 5.187, 6.387], [0.447, 2.175, 8.054], [0.943, 2.064, 6.484], [4.836, 10.209, 7.081], [0.785, 1.65, 11.859], [8.616, 2.821, 11.568], [4.205, 4.52, 19.791], [4.609, 8.845, 18.15], [0.926, 5.869, 23.502], [0.921, 8.311, 23.564], [9.676, 1.923, 23.141], [2.672, 5.918, 21.544], [4.422, 5.868, 23.501], [2.673, 0.671, 21.56], [2.672, 7.164, 23.133], [7.993, 3.697, 18.179], [9.745, 3.795, 15.153], [9.673, 8.643, 21.751], [7.445, 0.662, 15.486], [6.175, 1.923, 23.141], [2.655, 10.13, 15.024], [6.225, 1.076, 19.476], [9.505, 2.465, 17.65], [0.7, 8.783, 18.15], [6.17, 5.922, 21.543], [9.636, 6.213, 14.953], [0.925, 4.506, 22.026], [2.673, 3.389, 21.744], [7.924, 8.311, 23.566], [0.924, 3.068, 23.56], [9.701, -0.219, 17.798], [9.673, 7.167, 23.134], [1.761, 2.998, 16.513], [6.198, -0.215, 17.94], [9.323, 7.891, 18.807], [8.975, 5.494, 17.613], [4.14, 1.723, 19.026], [7.949, 9.161, 18.095], [4.423, 9.758, 22.042], [1.139, 1.883, 19.23], [9.676, 5.919, 21.547], [2.647, 5.884, 19.47], [7.925, 9.759, 22.044], [6.175, 3.394, 21.746], [7.925, 0.626, 23.519], [2.674, 1.921, 23.142], [0.923, 9.758, 22.042], [9.677, 3.389, 21.742], [7.927, 4.505, 22.023], [0.927, 0.624, 23.518], [4.422, 8.309, 23.562], [9.815, 1.098, 19.391], [4.425, 0.623, 23.517], [0.947, 5.234, 16.064], [8.195, 4.73, 19.87], [2.032, 6.684, 13.85], [8.024, 2.072, 19.603], [6.175, 8.647, 21.754], [7.927, 3.068, 23.556], [6.174, 0.675, 21.56], [6.173, 7.165, 23.133], [1.134, 7.164, 19.188], [8.92, 10.008, 14.854], [4.516, 9.879, 19.905], [4.423, 4.505, 22.025], [2.672, 8.644, 21.751], [3.966, 7.2, 18.808], [9.674, 0.67, 21.561], [6.078, 7.091, 15.178], [7.922, 5.871, 23.497], [6.186, 2.848, 14.902], [2.568, 0.584, 19.502], [0.859, 4.779, 19.904], [7.866, 10.07, 19.893], [4.423, 3.066, 23.558], [9.799, 6.012, 19.454], [7.676, 6.572, 16.305], [4.219, 3.483, 18.123], [10.237, 5.016, 15.38], [0.907, 8.129, 16.382], [0.672, 7.38, 14.795], [4.588, 8.908, 15.766], [0.334, 9.203, 14.002], [6.687, 7.599, 17.764], [4.705, 4.082, 16.276], [4.845, 8.231, 13.489], [2.738, 5.64, 13.395], [3.939, 10.143, 15.431], [2.703, 9.692, 17.981], [7.017, 4.579, 16.326], [6.151, 2.86, 18.229], [5.202, 8.022, 14.8], [1.553, 2.822, 11.038], [8.452, 8.514, 16.013], [1.766, 4.34, 16.72], [10.539, 2.472, 16.138], [5.935, 3.856, 15.808], [2.608, 4.832, 17.688]]}, "run_times": ["melt and quench of 2 cells with the learned potential PET-MAD, 64 runs (164 atoms): 2,203 to 5,410 s each on 4 vCPUs (AMD EPYC, Intel Xeon).", "r²SCAN relaxation, 128 runs (164 atoms): 99 to 746 s each on 16 vCPUs (AMD EPYC, Intel Xeon).", "HSE06 single point, 4 runs (164 atoms): 382 to 985 s each on 16 vCPUs (AMD EPYC, Intel Xeon)."]}